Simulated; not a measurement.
{"material": "amorphous Hf₆₆Zr₃₄ oxide", "nominal_atomic_percent": {"Hf": 22.0, "O": 66.67, "Zr": 11.33}, "how_its_cells_were_made": "The learned potential PET-MAD-S 1.6 cooled 6 melts of about 100 atoms (starting temperature 4300 to 4500 K) at 95 to 290 K/ps, with its pressure corrected to DFT's, to 45% of their starting temperature, and then to 300 K in a few ps. VASP, in r²SCAN+rVV10 without spin, then relaxed each glass's atoms and volume at 0 K. Springs kept the hot anions from pairing. So fast a quench leaves more disorder than a real glass has, and the composition may really crystallise or unmix.", "cells": 6, "density": {"method": "The volume that VASP's r²SCAN+rVV10 gave after the learned potential's quench.", "known_error": "It was 4% from the measured density (root mean square) in 45 oxide glasses and dense films.", "g_per_cm3": 8.01}, "thermal_conductivity": {"method": "Calculated by the harmonic theory of Allen and Feldman, in r²SCAN+rVV10 without spin, by our plane-wave PAW DFT code. That relaxed each cell's atoms again at its volume, to 0.003 eV/Å, and found its force constants by perturbation theory, at 500 eV and Γ. They were interpolated to 4×4×4 wavevectors, with the long-ranged forces of the Born charges. A mode's diffusivity sums its couplings to the others by the heat flux, and we gave that sum's delta function a Gaussian's standard deviation of 1.1 to 1.2 meV, which is four spacings of the lower half of the modes. The modes have Bose–Einstein statistics, and the structure is frozen at every temperature. Anharmonicity, the long free paths of sound waves, any electrons' heat and a film's interfaces are left out.", "known_error": "It usually reads low, and it failed its check on films. For about 55 bulk oxide glasses at room temperature, it gave a median 0.8 of the measured value, and 0.65 to 1.1 for eight in ten. About a quarter of those were measured as diffusivities, which we multiplied by our own heat capacities. For 19 oxide and nitride films the median was 0.8 too, but that range was 0.5 to 1.6, and it predicted the changes between one laboratory's films no better than assuming none. In–Zn and In–Ga–Zn oxides read 0.45 to 0.75, and no oxide of Hf or Zr could be checked. Other temperatures are nearly unchecked, and the cold values can be much lower still, as Si₃N₄'s was at 100 K.", "numerical_tests": "In tests on three to fourteen oxide cells each, other k-points, a higher cutoff or HSE06 moved the value at 300 K by under 2%. Twice the atoms moved Al₂O₃'s by 2%, and SiO₂'s by −1 ± 8%. VASP's force constants, with our own sum, agreed within 3% in two cells.", "cautions": ["Some of these results are doubtful; see the notes after them."], "at_300_k_w_per_m_k": 0.873, "its_standard_error_over_the_cells": 0.02, "by_cell_at_300_k_w_per_m_k": {"1": 0.92, "2": 0.905, "3": 0.933, "4": 0.809, "5": 0.825, "6": 0.846}, "thermal_diffusivity_at_300_k_mm2_per_s": 0.347, "by_temperature_w_per_m_k": {"100 K": 0.423, "150 K": 0.591, "200 K": 0.717, "250 K": 0.808, "300 K": 0.873, "400 K": 0.954, "500 K": 0.999, "600 K": 1.03}, "notes_on_the_results": {"cautions": ["In cell 3, some interpolated modes away from Γ are imaginary, and are left out."]}}, "minimum_thermal_conductivity": {"method": "Cahill and Pohl's formula, for comparison, with the speeds of sound from Voigt's averages of VASP's r²SCAN+rVV10 elastic constants. For those a learned potential proposed how the ions follow a strain.", "known_error": "For about 75 oxides and nitrides, the value at 300 K was a median 1.0 times the measured one, and 0.7 to 1.6 for eight in ten. Such cells' Young's moduli average about a fifth under the measured ones, so the speeds are probably a tenth low.", "longitudinal_and_transverse_speeds_km_per_s": [4.99, 2.56], "at_300_k_w_per_m_k": 0.93, "at_high_temperature_w_per_m_k": 1.0}, "thermodynamics": {"method": "Our harmonic sums over the same r²SCAN+rVV10 modes of our DFT code, at constant volume.", "known_error": "They weren't checked against measurements. They leave out anharmonicity, expansion, the glass transition and the configurational entropy.", "heat_capacity_j_per_g_k": {"100 K": 0.129, "150 K": 0.195, "200 K": 0.247, "250 K": 0.286, "300 K": 0.314, "400 K": 0.35, "500 K": 0.37, "600 K": 0.382}, "vibrational_entropy_at_300_k_j_per_k_and_mole_of_atoms": 19.9, "zero_point_energy_mev_per_atom": 67.6}, "vibrations": {"method": "Our sums over the same harmonic r²SCAN+rVV10 modes and Allen–Feldman diffusivities of our DFT code, with the cells pooled. A participation ratio is 1 where all atoms share a mode's energy equally.", "known_error": "They weren't checked against measurements. In four cells of various glasses, VASP's wavenumbers agreed within about 5 cm⁻¹ (root mean square). So small a cell describes the lowest band poorly, and overstates a localised mode's participation ratio.", "columns": ["per cent of the modes", "their mean diffusivity in mm²/s", "per cent of the conductivity at 300 K", "their mean participation ratio at Γ", "per cent of the infrared intensity at Γ, by the Born charges of every cell"], "by_wavenumber_per_cm": {"0 to 50": [1.7, 0.843, 5.5, 0.17, 0.1], "50 to 100": [7.5, 0.5, 14.1, 0.24, 0.7], "100 to 150": [9.7, 0.397, 14.2, 0.27, 1.4], "150 to 200": [8.8, 0.364, 11.5, 0.34, 3.2], "200 to 250": [8.5, 0.303, 8.9, 0.37, 6.2], "250 to 300": [7.6, 0.291, 7.3, 0.37, 10.9], "300 to 350": [7.0, 0.296, 6.5, 0.36, 15.4], "350 to 400": [6.8, 0.32, 6.4, 0.36, 14.8], "400 to 450": [7.3, 0.322, 6.4, 0.35, 14.4], "450 to 500": [7.3, 0.301, 5.5, 0.34, 9.7], "500 to 550": [6.6, 0.291, 4.4, 0.33, 7.9], "550 to 600": [6.0, 0.273, 3.4, 0.29, 6.1], "600 to 650": [3.8, 0.268, 1.9, 0.28, 3.1], "650 to 700": [3.2, 0.29, 1.6, 0.28, 1.8], "700 to 750": [3.7, 0.263, 1.5, 0.25, 1.9], "750 to 800": [2.6, 0.172, 0.6, 0.16, 1.0], "800 to 850": [1.3, 0.097, 0.2, 0.06, 1.2], "850 to 900": [0.4, 0.098, 0.0, 0.04, 0.3]}}, "dielectric_response": {"method": "Perturbation theory in r²SCAN+rVV10 by our DFT code, on a shifted 2×2×2 mesh, with the ions' part from the harmonic modes at Γ. One soft mode can dominate that part in a cell, so these are medians over every cell.", "known_error": "These weren't themselves checked against measurements. In 356 oxide cells both constants were a median 2% above those of a method in VASP, whose static constant erred by about 25% against measured oxides. That one was 1.6 to 1.8 times too high for five of nine films with much La or Zr, and only 0.4 to 0.6 of the four highest measured constants, those of Nb₂O₅, SrTa₂O₆, LaLuO₃ and a bismuth borate.", "electronic_dielectric_constant": 4.45, "static_dielectric_constant": 21.2, "mean_born_charges_e": {"Hf": 5.0, "O": -2.52, "Zr": 5.14}}, "notes_on_the_results": {"remarks": ["1 of the 6 melts showed Bragg peaks at first, and ended amorphous only when cooled again, faster."]}, "run_times": ["r²SCAN+rVV10 relaxation, perturbation theory with a field and Allen–Feldman sums in our DFT code, 6 runs (99 to 102 atoms): 587 to 863 s each on 16 vCPUs (AMD EPYC)."]}